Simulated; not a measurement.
{"formula": "C6H4F2", "space_group": "P2_1/c", "property": "effective masses", "method": {"name": "r²SCAN+rVV10 without spin–orbit coupling or phonons, as the bare bands' conductivity masses, averaged over each edge's carriers at 300 K", "program": "The DFT code and BoltzTraP2 26.3.1", "known_error": "We have no test on crystals of molecules, whose masses depend strongly on the functional, and whose real carriers often hop as small polarons."}, "notes": ["A carrier's mass is the harmonic mean over directions.", "The distance to the next band is the least at one k-point, among the states within 0.1 eV of the edge.", "Values are capped at 50 mₑ. A heavier mass is only rough, and the interpolation's noise can make it far too light.", "Coordinates of k are in the reciprocal axes of the conventional cell.", "The remaining notes are on the crystal's structure and ground state.", "In a crystal of molecules, the gap in r²SCAN+rVV10 was typically 35 to 45% narrower than by G₀W₀ in our tests."], "structure": {"cell": {"a": 5.744, "b": 6.085, "c": 6.877, "beta": 100.75}, "sites": [["C", "4e", 0.0612, 0.204, 0.0896], ["C", "4e", 0.1659, 0.66, 0.5108], ["C", "4e", 0.2314, 0.0398, 0.1005], ["H", "4e", 0.1043, 0.1367, 0.6569], ["H", "4e", 0.4104, 0.0654, 0.1799], ["F", "4e", 0.3314, 0.6792, 0.0245]], "relaxed_in": "r²SCAN+rVV10", "starting_structure": "a measured one from the Crystallography Open Database"}, "values": {"electron_mass_mₑ": 2.9, "electron_masses_by_direction_mₑ": {"at 6° from a": 1.8, "along b": 2.6, "at 6° from the normal to the ab plane": 13}, "electron_density_of_states_mass_mₑ": 5.7, "effective_density_of_conduction_states_at_300_K_per_cm3": 3.4e+20, "conduction_bottom_at": "zone-boundary point k = (0.5, 0.5, −0.5)", "distance_to_the_next_conduction_band_eV": 0.0, "hole_mass_mₑ": 2.7, "hole_masses_by_direction_mₑ": {"along c": 1.4, "along b": 2.5, "normal to the bc plane": "over 50"}, "hole_density_of_states_mass_mₑ": 5.3, "effective_density_of_valence_states_at_300_K_per_cm3": 3.1e+20, "valence_top_at": "zone-boundary point k = (0.5, 0, 0)", "distance_to_the_next_valence_band_eV": 0.29}, "ground_state": {"method": "r²SCAN+rVV10", "program": "dft", "energy_above_hull_meV_per_atom": 253, "magnetic_order": "none"}, "notes_on_the_results": {"notes": ["Two bands meet at the conduction bottom, to within 5 meV.", "Holes, whose edge lies at the zone-boundary point k = (0.5, 0, 0): 1.42 mₑ along c, 2.47 along b and 820 normal to the bc plane, with a harmonic mean of 2.71. Their density-of-states mass, with all bands and valleys, is 5.29 mₑ. At the edge's own wavevector, the next band lies 0.41 eV lower. Among the states within 0.1 eV of the edge, that vertical distance falls to about 0.29 eV.", "The remaining notes are on the crystal's structure and ground state.", "Its volume ends 12% smaller and its cell's b ends 7% shorter than in the measured structure from which it began. The calculation leaves out thermal and zero-point expansion."]}, "run_times": {"this_property": ["r²SCAN+rVV10 single point with band energies, 5 runs (24 atoms, 40 k-points): from 7 s (bands at 66 k-points) to 13 s (bands at 320 k-points) on 16 vCPUs (AMD EPYC), summing to 50 s.", "BoltzTraP2, band interpolation and Boltzmann transport (24 atoms, 4 bands, 573 irreducible k-points): 5 s on 4 vCPUs (AMD EPYC).", "Together these used 14 vCPU-minutes."]}}